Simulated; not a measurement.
{"formula": "SrAuF6", "space_group": "P-1", "property": "relaxed structure and formation energy", "method": {"name": "r²SCAN", "program": "our DFT code", "known_error": "On oxides and halides in our tests, it missed measured formation enthalpies by 0.07 eV per atom and volumes by 1% on average. Its competing phases and elements may have used any of our builds. Put on one zero, their energies agreed within 0.13 meV per atom in nine of ten, but about one magnetic run in fifty ended in another state."}, "notes": ["The values with spin–orbit coupling rest on a further run, with no atom moved and the spins started along c. All the others leave it out. In our tests on six compounds, our DFT code and VASP differed by 0.01 eV per atom on average in the coupling's effect on the formation energy.", "The hull is built from a list of measured and predicted phases of these elements, in the same method. Most of those were relaxed by a learned potential and then loosely by DFT, which in a few left the potential's cell as it was.", "In our tests the cohesive energies of 22 transition metals missed by 0.4 eV per atom on average, and a compound carries its elements' errors in proportion.", "A label such as F1 counts that element's sites, in the structure's order.", "The formation energy is relative to fcc Sr (ferromagnetic in r²SCAN, unlike the real metal; the moments lower that metal by about 8 meV per Sr atom), fcc Au and F₂ molecules.", "Our list of phases has no other structure of this formula, so none was compared.", "Its gap is called direct or indirect in the zone of the magnetic cell, which is twice as large as the crystal's primitive cell and folds its bands.", "r²SCAN can choose the wrong magnetic order, or give one to a crystal that really has none."], "caution": "Some of these results are doubtful; see the notes after them.", "values": {"formation_energy_eV_per_atom": -2.275, "energy_above_hull_meV_per_atom": 26, "cohesive_energy_eV_per_atom": 3.59, "band_gap_eV": 1.21, "gap_is_direct": false, "least_direct_gap_eV": 1.25, "density_g_per_cm3": 6.24, "volume_Å3_per_atom": 13.26, "magnetic_order": "antiferromagnetic", "kind_of_order_is_decided_in_this_method": true, "net_moment_μB_per_formula_unit": 0.0, "formation_energy_with_spin_orbit_eV_per_atom": -2.299, "band_gap_with_spin_orbit_eV": 1.15, "dimensions_of_bonding": 3, "is_polar": false, "nearest_neighbours_Å": {"Au–F": 1.94, "Sr–F": 2.56}, "neighbours": {"Sr": "12 F at 2.56 to 2.88 Å [SrF₁₂ cuboctahedron]", "Au": "6 F (4 at 1.94 and 2 at 2.16 Å)", "F1": "1 Au at 1.94 Å and 2 Sr at 2.68 and 2.88 Å", "F2": "1 Au at 1.94 Å and 2 Sr at 2.74 and 2.85 Å", "F3": "1 Au at 2.16 Å and 2 Sr at 2.56 and 2.60 Å"}, "shortest_distances_of_other_pairs_Å": {"Sr–Au": 3.58}, "lowest_mixture_of_other_formulas": [{"formula": "SrAu2F12", "space_group": "P-4m2", "share_of_atoms": 0.469, "formation_energy_eV_per_atom": -1.684, "structure_is_by_analogy": true}, {"formula": "SrAu2F8", "space_group": "I-4", "share_of_atoms": 0.344, "formation_energy_eV_per_atom": -2.085, "structure_is_by_analogy": true}, {"formula": "SrF2", "space_group": "Fm-3m", "share_of_atoms": 0.188, "formation_energy_eV_per_atom": -4.24, "structure_is_from": "the Materials Project"}], "energy_above_that_mixture_meV_per_atom": 26}, "structure": {"cell": {"a": 4.471, "b": 4.907, "c": 6.111, "alpha": 99.79, "beta": 126.61, "gamma": 83.1}, "sites": [["Sr", "1a", 0, 0, 0], ["Au", "1g", 0, 0.5, 0.5], ["F", "2i", 0.1181, 0.5644, 0.2558], ["F", "2i", 0.2821, 0.1549, 0.5413], ["F", "2i", 0.4177, 0.7561, 0.8645]], "relaxed_in": "r²SCAN", "before_relaxation": {"source": "a calculated one from the Alexandria database", "space_group": "P-1", "cell": {"a": 4.538, "b": 5.613, "c": 5.821, "alpha": 96.78, "beta": 111.73, "gamma": 103.19}, "sites": [["Sr", "1a", 0, 0, 0], ["Au", "1g", 0, 0.5, 0.5], ["F", "2i", 0.0937, 0.675, 0.2488], ["F", "2i", 0.2457, 0.2637, 0.4546], ["F", "2i", 0.3805, 0.7833, 0.8424]]}}, "notes_on_the_results": {"notes": ["DFT reaches this structure both by itself and after a learned potential has taken the relaxation's first steps. No distortion of lower symmetry was looked for, except any that an order of spins or orbitals brings, so the crystal may be unstable against one.", "The crystal's relaxation moved far from the starting structure.", "Through its 12 F, Sr shares faces with 2 Au, edges with 6 Sr, and corners with 6 Au. Through its 6 F, Au shares faces with 2 Sr, and corners with 6 Sr.", "Without a U, the gap in r²SCAN of a compound with moments on an open d shell can be several times too narrow."]}, "run_times": {"relaxation_and_ground_state": ["The learned potential PET-MAD, first guess at the structure, which DFT may not use (8 atoms): 11 s on 4 vCPUs (AMD EPYC).", "Our DFT code, r²SCAN single point, 8 runs (8 atoms): from 7 s (120 k-points, light settings) to 12 s (128 k-points, spin-polarised, light settings) on 4 vCPUs (AMD EPYC), summing to 84 s.", "Our DFT code, r²SCAN single point, 17 runs (spin-polarised): from 6 s (16 atoms, 60 k-points, light settings) to 18 s (16 atoms, 192 k-points) on 16 vCPUs (AMD EPYC), summing to 2.5 min.", "Our DFT code, r²SCAN relaxation, 6 runs (spin-polarised): from 6 s (8 atoms, 96 k-points, 2 steps) to 23 s (8 atoms, 168 k-points, 12 steps) on 16 vCPUs (AMD EPYC), summing to 91 s.", "Our DFT code, r²SCAN single point with band energies, 4 runs (16 atoms, spin-polarised): from 7 s (30 k-points, bands at 16 k-points) to 33 s (192 k-points, bands at 170 k-points) on 16 vCPUs (AMD EPYC), summing to 82 s.", "Our DFT code, r²SCAN+SOC single point with band energies (16 atoms, 30 k-points, bands at 16 k-points): 18 s on 16 vCPUs (AMD EPYC).", "Together these used 98 vCPU-minutes."]}}